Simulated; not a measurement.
{"formula": "Sc2Zn6Sn3", "space_group": "P-62m", "property": "Mössbauer parameters", "of": {"nucleus": "119Sn"}, "method": {"name": "r²SCAN", "program": "dft", "known_error": "In our tests its isomer shifts missed 27 measured ones by 0.12 mm/s on average, and its splittings were typically a quarter off, and too large for tin(II)."}, "notes": ["The parameters are for atoms at rest. Velocities are for the γ ray of 23.87 keV. The splitting has the sign of eQVzz, for the excited level's tabulated quadrupole moment Q of −132 mb (Stone, IAEA, INDC(NDS)-0833, 2021).", "The isomer shift is against CaSnO₃ or SnO₂, from the density at the nucleus by a straight line that is fitted to the measured shifts of 27 sites. How well it ranks similar crystals hasn't been tested.", "Spin–orbit coupling is left out, which can move the gradients at and beside Sn. In our tests it moved some heavy elements' by next to nothing, and Bi's in Bi₂Se₃ by over half.", "The remaining notes are on the crystal's structure and ground state.", "r²SCAN puts grey tin, the reference for Sn, about 0.1 eV per atom too far below white tin, the metal (against the real difference in Mehl et al., arXiv:2010.07168). So a metal's formation energy can be about 0.1 eV too high for each Sn atom, as our fit to measured intermetallics also finds, with a wide scatter. That changes its energy above the hull only where elemental Sn is a competing phase."], "values": {"sites": {"Sn": {"isomer_shift_mm_per_s": 1.81, "quadrupole_splitting_mm_per_s": -0.57, "Vzz_1e21_V_per_m2": 6.74, "asymmetry": 0.35, "Vzz_axis": "at right angles to c (towards a neighbouring Zn)"}}}, "structure": {"cell": {"a": 7.796, "c": 4.049}, "sites": [["Sc", "2c", "1/3", "2/3", 0], ["Zn", "3f", 0.1862, 0, 0], ["Zn", "3g", 0.7442, 0, 0.5], ["Sn", "3g", 0.4076, 0, 0.5]], "relaxed_in": "r²SCAN", "starting_structure": "a guess, made by putting other elements into a known structure and scaling its cell"}, "ground_state": {"method": "r²SCAN", "program": "dft", "energy_above_hull_meV_per_atom": 145, "magnetic_order": "none"}, "notes_on_the_results": {"notes": ["By Löwdin's projections, Sn's valence shell holds 1.60 s and 3.80 p electrons, of which the p orbital along the axis of Vzz holds 1.28 electrons, and the two across it 1.26 each on average. These counts move charge from anions to cations, so they compare only between sites with like neighbours, and to about 0.03 electron. In our tests an imbalance of under 0.2 electron followed the gradient poorly. In a few test crystals an s electron was worth about +3.6 mm/s of shift, and a p electron −0.4."]}, "run_times": {"this_property": ["r²SCAN single point with electric field gradients, 2 runs (11 atoms): 34 s (588 k-points) and 49 s (1,024 k-points) on 4 vCPUs (AMD EPYC).", "r²SCAN single point (11 atoms, 588 k-points): 50 s on 4 vCPUs (AMD EPYC).", "Together these used 8.9 vCPU-minutes."]}}